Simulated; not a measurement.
{"formula": "CaSi2O5", "space_group": "P-1", "property": "point defect", "of": {"defect": "Cl on O's site", "site": ["O", "2i", 0.0696, 0.199, 0.387]}, "method": {"name": "DD-RSH-CAM supercell at one k-point, with the atoms held where r²SCAN left them after a search in PBEsol, and corrected for its size", "program": "VASP 6.6.1, with our DFT code for the band gap and the permittivities, and pydefect 0.10.1 for the correction", "known_error": "Seventeen donors' levels were 0.19 eV from measured ones on average, but the six deeper than 0.1 eV were 0.4 off and the worst 1.7."}, "notes": ["Only the nearest neighbours are listed, so longer bonds may be left out.", "In our tests on nine oxides of Zn, Cd or main-group metals, DD-RSH-CAM's gap was always wider than the measured one, by 0.7 eV on average. So this gap may be too wide, and levels may lie nearer one edge or both than is given.", "The remaining notes are on the crystal's structure and ground state.", "The measured crystal that matches it was made under high pressure, and may be only metastable at normal pressure.", "The gap in r²SCAN is typically 20 to 30% too narrow, by our tests."], "caution": "Some of these results are doubtful; see the notes after them.", "structure": {"cell": {"a": 6.52, "b": 7.243, "c": 7.55, "alpha": 69.52, "beta": 81.62, "gamma": 84.79}, "sites": [["Ca", "2i", 0.113, 0.5291, 0.2134], ["Ca", "2i", 0.318, 0.9587, 0.3202], ["Si", "1a", 0, 0, 0], ["Si", "1h", 0.5, 0.5, 0.5], ["Si", "2i", 0.1581, 0.1841, 0.5785], ["Si", "2i", 0.3, 0.7468, 0.778], ["Si", "2i", 0.3739, 0.3015, 0.93], ["O", "2i", 0.025, 0.8477, 0.2417], ["O", "2i", 0.0696, 0.199, 0.387], ["O", "2i", 0.1204, 0.8054, 0.9339], ["O", "2i", 0.2167, 0.496, 0.9002], ["O", "2i", 0.2496, 0.3998, 0.5386], ["O", "2i", 0.2537, 0.1002, 0.9853], ["O", "2i", 0.3263, 0.9985, 0.6338], ["O", "2i", 0.3846, 0.6893, 0.5809], ["O", "2i", 0.4499, 0.6573, 0.2554], ["O", "2i", 0.4779, 0.2761, 0.1231]], "relaxed_in": "r²SCAN", "starting_structure": "a measured one from the Crystallography Open Database"}, "values": {"host_band_gap_eV": 8.97, "stable_charges": [1, -1], "transition_levels": [{"charges": "+1/-1", "above_valence_band_eV": 6.4, "below_conduction_band_eV": 2.58}]}, "ground_state": {"method": "r²SCAN", "program": "our DFT code", "energy_above_hull_meV_per_atom": 62, "magnetic_order": "none"}, "notes_on_the_results": {"notes": ["Charges from +1 to −1 were calculated, in a supercell of 128 atoms whose images lie 10.4 Å apart. There, at one mean-value k-point, away from Γ, VASP relaxed 13 defect structures with PBEsol, and then, with r²SCAN, the best at each charge that the defect held. A relaxation stops, often at its first step in the second functional, once it is predicted to gain under 4 meV more in the first or 8 meV in the second, and that gain is counted. One that runs out of steps may have up to 50 meV left. The size correction (after Kumagai and Oba) uses a static permittivity of 8.5 to 10.2 by axis. Of three sites it is on the one that is lowest at a charge of +1, by 0.55 and 1.71 eV in PBEsol. Its other charges were started only there, and on another site its levels may differ. Of the ten sites that O has, only three were calculated.", "VASP then ran DD-RSH-CAM on three of the defect's structures and on the perfect cell, with the atoms held. Those are the states that were stable in r²SCAN or might become so, and the hybrid hasn't tested any other charge. The valence-band top is the perfect cell's highest level, moved by r²SCAN's step from its k-point to the true top, and the gap of 9.0 eV is DD-RSH-CAM's by our DFT code. DD-RSH-CAM's share of exact exchange falls from 100% at short range to 33% at long range, which is the inverse of the crystal's electronic permittivity, and is half way between at 0.3 Å.", "As the Fermi level rises through the gap, the defect's charge goes from +1 to −1. (+1/−1) lies 6.40 eV above the valence-band top and 2.58 eV below the conduction-band bottom. It takes more than one electron at once (negative U), and there the charge 0 lies 0.65 eV higher.", "Counting from the valence-band top, the study from r²SCAN's energies, in HSE06's gap of 6.9 eV, has (+1/−1) at 4.98 eV. That puts (+1/−1) 1.95 eV below HSE06's conduction-band bottom.", "At a charge of +1, it has 1 Si at 2.10 Å and 2 Ca at 2.58 to 2.68 Å, where O had 1 Si at 1.60 Å and 2 Ca at 2.31 to 2.40 Å. At a charge of −1, it has 2 Si at 2.43 to 2.88 Å, 3 Ca at 2.55 to 2.84 Å and 8 O at 2.74 to 2.94 Å, where O had 1 Si at 1.60 Å, 2 Ca at 2.31 to 2.40 Å and 5 O at 2.58 to 2.94 Å, and lies 0.4 Å off the site, and one Si atom has moved 1.0 Å away from the defect's site.", "Another form of this crystal is 1 meV per atom lower, so this one may be unstable to a distortion that this supercell can't hold."]}, "run_times": {"this_property": ["Our DFT code, r²SCAN DFPT permittivity and Born charges with their ground state (32 atoms, 36 k-points, further k-points of its own for the field's response): 56 s on 16 vCPUs (Intel Xeon).", "Our DFT code, RPA@r²SCAN dielectric matrix at one q-point with its ground state (32 atoms, 2 k-points, 1,377 empty bands, 150 eV screening cutoff): 30 s on 16 vCPUs (AMD EPYC).", "Our DFT code, DD-RSH-CAM single point (32 atoms, 18 k-points): 1.9 min on 16 vCPUs (AMD EPYC).", "Our DFT code, DD-RSH-CAM's screened stand-in single point with band energies (32 atoms, 18 k-points, bands at 2 k-points): 2.3 min on 16 vCPUs (AMD EPYC).", "Our DFT code, r²SCAN single point (32 atoms, 36 k-points): 7 s on 16 vCPUs (AMD EPYC).", "Our DFT code, HSE06 single point with band energies (32 atoms, 18 k-points, bands at 2 k-points): 1.8 min on 16 vCPUs (AMD EPYC).", "Our DFT code, r²SCAN single point with band energies (32 atoms, 60 k-points, bands at 4 k-points): 11 s on 16 vCPUs (AMD EPYC).", "Our DFT code, r²SCAN DFPT Γ-point phonons, permittivity and Born charges with their ground state (32 atoms, 36 k-points, further k-points of its own for the field's response): 86 s on 16 vCPUs (AMD EPYC).", "pydefect, finite-size charge corrections, 14 runs: 2 to 3 s each on 4 vCPUs, summing to 34 s.", "Its runs, timed or not, include those on the perfect crystal, and the semilocal search for the defect's structures."]}}